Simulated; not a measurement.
{"material": "A free film of polar orthorhombic (Pca2₁) ZrO2 with (011) faces, 12 layers of cations thick, at its crystal's own lattice, with 1 × (OH⁻ added on the polarisation's positive face and H⁺ added on its negative one) in the cell", "series": ["A free film of polar orthorhombic (Pca2₁) ZrO2 with (011) faces, at its crystal's own lattice, with 1 × (OH⁻ added on the polarisation's positive face and H⁺ added on its negative one) in the cell. What changes is the thickness.", "A free film of polar orthorhombic (Pca2₁) ZrO2 with (011) faces, 12 layers of cations thick, at its crystal's own lattice. What changes is what cancels the polarisation's bound charge.", "A free film of a compound in the phase polar orthorhombic (Pca2₁) with (011) faces, 12 layers of cations thick, at its crystal's own lattice, with 1 × (OH⁻ added on the polarisation's positive face and H⁺ added on its negative one) in the cell. What changes is the compound."], "method": "Plane-wave PAW DFT in VASP 6.6.1, with static nuclei and a 600 eV cutoff, on a neutral periodic film of Zr24O49H2 with 14 Å of vacuum and a dipole correction. It was cut from the crystal's r²SCAN+rVV10 structure (indexed on a cell of 5.273, 5.062 and 5.085 Å at 90.0°, 90.0° and 90.0°), with a face of 5.273 × 7.175 Å at 90.0°. Energies are on a 2×1 k-mesh that is shifted off Γ. Levels are on a 2×2 one with Γ, which can miss a band's edge, and so are HSE06's energies, as differences from r²SCAN+rVV10's. One-shot HSE06 is HSE06's energy and levels on r²SCAN+rVV10's orbitals, without self-consistency. There is no vibrational energy, substrate or electrode. The learned potential PET-MAD, with an electrostatic term of ours, relaxed 792 arrangements of a face on 1 cut of the crystal, with the inside held, and then 41 whole films. It also relaxed 2 starts made from the forms that like films take at another thickness or strain, in a smaller cell or in a like compound. With steps from PET-MAD, r²SCAN+rVV10 relaxed 3 structures, and this is the lowest that keeps the phase. The others ended +0.02 and +0.19 eV from it. No larger cell was searched, and no other phase unless this film or a like one fell into it. Every atom was free, with no symmetry. The other functionals' values are single points on that structure and on its crystal's. By our own marks, a film keeps its phase if at most a twentieth of its middle layers' bonds break, as few are new, and as vectors they lie within 0.35 Å of the crystal's on average. A bond that moves by over 1.2 Å counts as broken.", "known_errors": ["We have no measured energy for this sort of ending.", "The crystals' ionisation energies in HSE06, one-shot or self-consistent, against 9 from photoemission on oxides and GaN: 7% off on average (our mark is 10%), and 3 are too large in size; the changes between them are 71% off (mark 50%), and 24 of 27 go the right way. This missed our marks.", "A search with twice the effort, from another seed, found a lower form, by over 0.02 J/m², in 3 of 34 films with an ending or moved ions that keep their phase. The largest gain was 0.09 J/m², or 8% of their mean surface energy.", "The records give the forms so found, but a film with no such start may have missed as much.", "With hydrogen on the faces, the levels depend on which of several nearly tied arrangements is lowest. In 33 of our first 94 watered films with several forms, those within 0.1 eV of each other differed by over 0.5 eV in the vacuum's step, and by up to 1.9 eV, or 30% of an ionisation energy.", "In PBEsol, Quantum ESPRESSO's energies for each area differ from VASP's by 1.1% on average, in 82 of our bare films.", "On average over the 319 of our bare ZrO2 films that had both, one-shot HSE06 differs from self-consistent HSE06 by 0.2% in the energy for each area, +0.05 eV (+0.6%) in the ionisation energy and +0.12 eV (+2.4%) in the gap."], "doubts": ["Some of these results are doubtful; see the notes after them."], "thickness_at_the_crystal's_density_nm": 2.15, "r²SCAN+rVV10_phase": "Of the 81 bonds that its middle has as cut, it has broken 0, and it has made 0 new. As vectors they lie 0.03 Å from the crystal's. The coordination there is 6.8. So it keeps its phase.", "energies": {"about": "The film's energy over that of its crystal and the gases, for the area of its two faces, so it's their mean. The cell takes up 1 H2O, as free molecules at 0 K.", "surface_energy_J_per_m2": {"r²SCAN+rVV10": 1.343, "r²SCAN": 1.13, "PBEsol": 1.052, "LDA": 1.213, "one-shot HSE06": 1.054, "spread_as_percent_of_the_main_value": 22}, "the_compound's_usual_phase": "monoclinic (P2₁/c)", "the_film's_energy_over_that_phase's_crystal_and_the_gases_meV_per_cation": {"r²SCAN+rVV10": 299.1, "r²SCAN": 272.4, "PBEsol": 259.3, "LDA": 278.9, "one-shot HSE06": 269.7}, "its_own_crystal's_part_of_that_meV_per_cation": {"r²SCAN+rVV10": 34.8, "r²SCAN": 50.0, "PBEsol": 52.3, "LDA": 40.1, "one-shot HSE06": 62.4}, "energy_of_the_change_from_the_bare_film_eV": {"for": "each pair of charges", "r²SCAN+rVV10": -3.824, "r²SCAN": -3.642, "PBEsol": -3.497, "LDA": -3.912, "one-shot HSE06": -3.416, "methods_agree_on_the_sign": "yes"}}, "r²SCAN+rVV10_stress": {"about": "The film's stress beyond its crystal's, as the mean of its two faces. It's positive where a face would shrink, and x is along the cell's first axis.", "surface_stress_N_per_m": {"xx": -0.03, "yy": 3.82, "xy": 0.1}}, "r²SCAN+rVV10_polarisation": {"the_crystal's_bound_charge_by_formal_charges": "0.91 e on each face of the cell (39 μC/cm²), positive on the bottom", "opposite_charge_of_the_moved_ions_e": 1, "cations'_mean_shift_against_the_anions_along_x_y_and_the_normal_A": {"in_the_crystal": [0.0, 0.205, -0.204], "in_the_film's_middle": [-0.002, 0.204, -0.219]}, "about_that_shift": "The film's is the crystal's, plus the mean change in each middle cation's offset from the centre of the 8 anions that are its nearest in the unstrained crystal.", "that_shift_in_the_middle_along_the_crystal's_as_percent_of_it": 103}, "levels_eV": {"the_top's_vacuum_over_the_bottom's": {"r²SCAN+rVV10": -1.25, "r²SCAN": -1.26, "PBEsol": -1.08, "LDA": -1.04}, "about_the_edges": "Against the vacuum beside each face. The film's own edges are its last filled and first empty levels, wherever in the film they lie. The crystal's edges are those of the bulk, placed by the mean potential at the middle layers' cations, so they leave out surface states and confinement.", "the_film's_own_edges": {"r²SCAN+rVV10": {"top": {"ionisation_energy": 5.65, "electron_affinity": 1.96}, "bottom": {"ionisation_energy": 6.91, "electron_affinity": 3.22}, "gap": 3.69}, "one-shot HSE06": {"top": {"ionisation_energy": 6.4, "electron_affinity": 1.52}, "bottom": {"ionisation_energy": 7.66, "electron_affinity": 2.78}, "gap": 4.88}}, "the_crystal's_edges": {"r²SCAN+rVV10": {"top": {"ionisation_energy": 6.04, "electron_affinity": 1.66}, "bottom": {"ionisation_energy": 7.3, "electron_affinity": 2.91}, "gap": 4.38}, "one-shot HSE06": {"top": {"ionisation_energy": 6.79, "electron_affinity": 1.18}, "bottom": {"ionisation_energy": 8.04, "electron_affinity": 2.44}, "gap": 5.61}}, "change_in_the_crystal's_ionisation_energy_from_the_bare_film_as_the_faces'_mean": {"r²SCAN+rVV10": 0.2, "one-shot HSE06": 0.2, "methods_agree_on_the_sign": "yes"}}, "r²SCAN+rVV10_structure": {"about": "Coordinations are Hoppe's effective ones, with their weighted bond lengths. An anion's charge is Bader's, with its hydrogens'. A face's anions are those down to 1.2 Å under its outer layer of cations.", "space_group_within_0.05_A": "P1", "its_cut_leaves_two_like_faces": false, "the_crystal": {"coordination": 6.8, "bond_A": 2.148, "bader_charge_e": 2.68, "anions": ["4 O on 3 cations at 2.12 Å, -1.33 e", "4 O on 4 cations at 2.19 Å, -1.35 e"]}, "layers_of_cations_from_the_top": {"coordination": [5.3, 6.8, 6.7, 6.7, 6.8, 6.8, 6.7, 6.7, 6.7, 6.8, 6.5, 5.6], "bond_A": [2.095, 2.154, 2.146, 2.147, 2.148, 2.148, 2.148, 2.149, 2.149, 2.152, 2.142, 2.092], "bader_charge_e": [2.62, 2.69, 2.68, 2.68, 2.68, 2.68, 2.68, 2.68, 2.67, 2.67, 2.66, 2.63]}, "spacings_between_them_A": [1.622, 1.875, 1.767, 1.81, 1.785, 1.802, 1.777, 1.827, 1.74, 1.989, 1.391], "their_changes_from_the_crystal's_percent": [-9.6, 4.5, -1.5, 0.9, -0.5, 0.4, -0.9, 1.8, -3.0, 10.9, -22.5], "each_face's_anions_and_any_foreign_ones_inside": {"top": ["1 O on 2 cations at 2.07 Å, -1.31 e", "3 O on 3 cations at 2.13 Å, -1.32 e", "1 OH on 2 cations at 2.22 Å, -0.72 e"], "bottom": ["1 O on 2 cations at 1.99 Å, -1.26 e", "3 O on 3 cations at 2.11 Å, -1.30 e", "1 OH on 1 cation at 1.94 Å, -0.64 e"]}, "cell_A": [[5.273, 0.0, 0.0], [0.0, 7.175, 0.0], [0.0, 0.0, 37.0]], "fractional_positions": {"H": "0.0148 0.9037 0.8107; 0.0562 0.8646 0.1893", "O": "0.3966 0.9695 0.8090; 0.2732 0.4955 0.7962; 0.8760 0.8807 0.7941; 0.7394 0.4534 0.7889; 0.1317 0.2083 0.7594; 0.2288 0.7480 0.7468; 0.6354 0.1403 0.7454; 0.7258 0.7158 0.7393; 0.3617 0.4614 0.7124; 0.8641 0.3956 0.6996; 0.2662 0.0005 0.6983; 0.7646 0.9609 0.6898; 0.1296 0.7140 0.6631; 0.6291 0.6395 0.6496; 0.2312 0.2527 0.6496; 0.7321 0.2167 0.6422; 0.3684 0.9637 0.6152; 0.8658 0.8940 0.6012; 0.2672 0.5036 0.6011; 0.7677 0.4663 0.5937; 0.1307 0.2144 0.5668; 0.6311 0.1445 0.5528; 0.2316 0.7554 0.5527; 0.7319 0.7169 0.5449; 0.3673 0.4657 0.5183; 0.8660 0.3953 0.5044; 0.2658 0.0064 0.5041; 0.7661 0.9685 0.4965; 0.1282 0.7161 0.4703; 0.6310 0.6481 0.4557; 0.2311 0.2578 0.4556; 0.7325 0.2183 0.4481; 0.3718 0.9656 0.4227; 0.2684 0.5122 0.4070; 0.8739 0.8945 0.4067; 0.7613 0.4709 0.4000; 0.1278 0.2189 0.3744; 0.6179 0.1330 0.3593; 0.2402 0.7649 0.3574; 0.7387 0.7202 0.3498; 0.8493 0.3782 0.3182; 0.3116 0.4747 0.3160; 0.2517 0.0221 0.3080; 0.7531 0.9748 0.2994; 0.6785 0.6208 0.2689; 0.1706 0.7391 0.2674; 0.2560 0.2585 0.2568; 0.7700 0.2459 0.2550; 0.9951 0.9526 0.2067", "Zr": "0.4566 0.2310 0.7888; 0.5148 0.7162 0.7870; 0.0138 0.4883 0.7491; 0.9679 0.9697 0.7390; 0.4634 0.7358 0.6949; 0.5288 0.2296 0.6919; 0.0302 0.9931 0.6468; 0.9680 0.4749 0.6446; 0.4686 0.2439 0.5985; 0.5297 0.7262 0.5950; 0.0305 0.4951 0.5503; 0.9681 0.9779 0.5466; 0.4680 0.7460 0.5014; 0.5287 0.2285 0.4982; 0.0293 0.9966 0.4530; 0.9663 0.4800 0.4505; 0.4686 0.2426 0.4045; 0.5340 0.7366 0.4003; 0.0326 0.5080 0.3597; 0.9629 0.9903 0.3510; 0.4696 0.7534 0.3046; 0.5273 0.2352 0.2987; 0.0057 0.4769 0.2709; 0.0252 0.0238 0.2572"}}, "notes_on_the_results": {"doubts": ["The bare film that its change counts from is only metastable, 0.49 J/m² over one that has left the phase, in r²SCAN+rVV10."]}, "run_times": ["a crystal's r²SCAN+rVV10 relaxation in VASP, with steps from PET-MAD, 2 runs (12 atoms): 274 to 1,361 s each on 16 vCPUs (AMD EPYC).", "a search of the faces with the learned potential PET-MAD, 5 runs (72 to 75 atoms): 320 to 502 s each on 16 vCPUs (AMD EPYC, Intel Xeon).", "a film's r²SCAN+rVV10 relaxation in VASP, with steps from PET-MAD, 17 runs (72 to 75 atoms): 1,021 to 7,495 s each on 16 vCPUs (AMD EPYC, Intel Xeon).", "relaxations with the learned potential PET-MAD, 3 runs (72 to 75 atoms): 37 to 150 s each on 8 vCPUs (AMD EPYC, Intel Xeon).", "a film's single points in VASP, in r²SCAN+rVV10, r²SCAN, PBEsol and the LDA, with Bader's charges by critic2, 2 runs (72 to 75 atoms): 1,672 to 2,205 s each on 16 vCPUs (AMD EPYC, Intel Xeon).", "a film's one-shot HSE06 single point in VASP, after one in r²SCAN+rVV10, 2 runs (72 to 75 atoms): 1,352 to 1,669 s each on 32 vCPUs (AMD EPYC).", "a crystal's single points in VASP, in r²SCAN+rVV10, r²SCAN, PBEsol and the LDA, with Bader's charges by critic2 (12 atoms): 174 s on 8 vCPUs (AMD EPYC).", "a crystal's one-shot HSE06 single point in VASP, after one in r²SCAN+rVV10, 3 runs (12 atoms): 171 to 197 s each on 8 vCPUs (AMD EPYC).", "a crystal's single points in VASP, in r²SCAN+rVV10, r²SCAN, PBEsol and the LDA, with Bader's charges by critic2, 2 runs (12 atoms): 179 to 240 s each on 16 vCPUs (AMD EPYC).", "a molecule's r²SCAN+rVV10 relaxation in VASP, and its single points in the other functionals (3 atoms): 457 s on 16 vCPUs (AMD EPYC)."]}